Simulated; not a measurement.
{"formula": "Ti2PdAl", "space_group": "P4/mmm", "property": "a calculation that gave no result", "of": {"calculation": "magnetocrystalline anisotropy", "settings": {"functional": "r2SCAN", "self-consistent": false}}, "method": {"name": "magnetocrystalline anisotropy, for the crystal as relaxed in r²SCAN", "program": "dft"}, "notes": ["The remaining notes are on the crystal's structure and ground state.", "r²SCAN can give a metal moments that are too large, or that the real one lacks, and can choose the wrong order."], "structure": {"cell": {"a": 3.888, "c": 4.165}, "sites": [["Ti", "2e", 0, 0.5, 0.5], ["Pd", "1a", 0, 0, 0], ["Al", "1c", 0.5, 0.5, 0]], "relaxed_in": "r²SCAN", "starting_structure": "a calculated one from the Alexandria database"}, "ground_state": {"method": "r²SCAN", "program": "dft", "energy_above_hull_meV_per_atom": 6, "magnetic_order": "antiferromagnetic"}, "notes_on_the_results": {"notes": ["The anisotropy is not settled, since the spins' response to spin–orbit coupling could not be solved."]}, "run_times": {"this_calculation": ["r²SCAN single point with force-theorem magnetic anisotropy, stopped by an error (8 atoms, 432 k-points, spin-polarised): 20 s on 16 vCPUs (AMD EPYC)."]}}